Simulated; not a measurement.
{"formula": "CrMnFe14", "space_group": "Cmmm", "property": "orbital make-up of the electronic states", "method": {"name": "r²SCAN, with Löwdin's projections of the states", "program": "our DFT code", "known_error": "In our tests on 61 crystals, our DFT code and VASP agreed within 0.05 eV on a centre and 1 point on a share nine times in ten, but another choice of orbitals often changes a share by 10 to 60% of itself, and typically moves a centre by 0.1 eV, or by 0.3 for an early metal's d and 0.7 for a metal's p."}, "notes": ["Our DFT code projects the states on free atoms' orbitals, made orthogonal by Löwdin's method, and our own script averages over energy, so counts and shares are approximate.", "A shell's centre is the mean energy of the middle 80% of its filled states, over all its element's atoms, and its marks are the means around their 10% and 90% points. Its count includes its share of the bonds, so a formally empty shell has one too.", "Energies are from the Fermi level, and states are counted down to −12 eV, or −17 for Cr 3d. A shell may have gaps between its marks, so its centre is a mean and needn't be a level. Weight in a distant band can pull a mark far out, and the centre too.", "Densities of states are of both spins, and are converged to about 5%, except beside narrow peaks and in dips. Those at the Fermi level are averaged over about 0.1 eV, so beside a steep edge they take in its tail.", "The rest of the states lies in shells that aren't named, such as most elements' outer s, or in no orbital, as between the atoms. Most metals' empty p shells aren't projected on, so their neighbours' counts and shares take in part of that weight.", "The remaining notes are on the crystal's structure and ground state.", "r²SCAN puts the magnetic metals Cr, Fe and Co too low in energy beside many of their compounds, so one that has been made can seem unstable, most of all where that element is among its competing phases.", "r²SCAN can give a metal moments that are too large, or that the real one lacks, and can choose the wrong order."], "structure": {"cell": {"a": 5.753, "b": 8.128, "c": 8.143}, "sites": [["Cr", "2a", 0, 0, 0], ["Mn", "2b", 0.5, 0, 0], ["Fe", "2c", 0.5, 0, 0.5], ["Fe", "2d", 0, 0, 0.5], ["Fe", "4e", 0.25, 0.25, 0], ["Fe", "4f", 0.25, 0.25, 0.5], ["Fe", "8n", 0, 0.2531, 0.2481], ["Fe", "8o", 0.2506, 0, 0.2574]], "relaxed_in": "r²SCAN", "starting_structure": "a calculated one from the Alexandria database"}, "values": {"filled_shells": {"Cr 3d": {"electrons_per_atom": 5.0, "centre_eV": -3.21, "lower_mark_eV": -4.5, "upper_mark_eV": -1.5}, "Mn 3d": {"electrons_per_atom": 5.8, "centre_eV": -1.99, "lower_mark_eV": -4.3, "upper_mark_eV": -0.6}, "Fe 3d": {"electrons_per_atom": 6.8, "centre_eV": -2.41, "lower_mark_eV": -4.5, "upper_mark_eV": -0.7}}, "states_at_the_fermi_level_per_eV_per_atom": 0.68, "mean_states_per_eV_per_atom_in_ranges_from_the_fermi_level": {"−1.5 to 0 eV": 1.39, "−0.3 to 0 eV": 0.69, "0 to 0.3 eV": 0.62, "0 to 1.5 eV": 0.63}, "shares_at_the_fermi_level_percent": {"Fe 3d": 77, "Mn 3d": 7, "Cr 3d": 4, "the rest": 12}, "states_at_the_fermi_level_per_eV_per_atom_of_its_element": {"Cr 3d": 0.41, "Mn 3d": 0.72, "Fe 3d": 0.6}}, "ground_state": {"method": "r²SCAN", "program": "our DFT code", "energy_above_hull_meV_per_atom": 40, "magnetic_order": "ferrimagnetic"}, "notes_on_the_results": {"notes": ["Within 1.5 eV of the Fermi level the density of states, per eV and atom and averaged over about 0.1 eV, is highest (1.93) at −1.05 eV. Within 1.5 eV of the Fermi level it is lowest (0.44) at +0.35 eV."]}, "run_times": {"this_property": ["Our DFT code, r²SCAN single point with density of states (16 atoms, 320 k-points, 1,568-point k-mesh for the density of states, spin-polarised): 1.7 min on 16 vCPUs (AMD EPYC)."]}}